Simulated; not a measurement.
{"material": "A free film of β (C2/m) Ga2O3 with (100) faces, 6 layers of cations thick, in a 2×1 cell, at its crystal's own lattice, with 4 × (HF taken up) on each face of the cell", "series": ["A free film of β (C2/m) Ga2O3 with (100) faces, 6 layers of cations thick, in a 2×1 cell, at its crystal's own lattice, with both faces ended alike. What changes is the ending.", "A free film of β (C2/m) Ga2O3 with (100) faces, 6 layers of cations thick, in a 2×1 cell, at its crystal's own lattice, with n × (HF taken up) on each face of the cell. What changes is the number n."], "method": "Plane-wave PAW DFT in VASP 6.6.1, with static nuclei and a 600 eV cutoff, on a neutral periodic film of Ga24O36F8H8 with 14 Å of vacuum and a dipole correction. It was cut from the crystal's r²SCAN+rVV10 structure (indexed on a cell of 12.246, 3.042 and 5.813 Å at 90.0°, 103.8° and 90.0°), with a face of 6.084 × 5.813 Å at 90.0°. Energies are on a 3×3 k-mesh. Levels are on a 3×4 one with Γ, which can miss a band's edge, and so are HSE06's energies, as differences from r²SCAN+rVV10's. One-shot HSE06 is HSE06's energy and levels on r²SCAN+rVV10's orbitals, without self-consistency. There is no vibrational energy, substrate or electrode. The learned potential PET-MAD, with an electrostatic term of ours, relaxed 1076 arrangements of a face on 2 cuts of the crystal, with the inside held, and then 64 whole films. It also relaxed 2 starts made from the forms that like films take at another thickness or strain, in a smaller cell or in a like compound. With steps from PET-MAD, r²SCAN+rVV10 relaxed 8 structures, and this is the lowest that keeps the phase. The others ended +0.01, +1.54, +1.56, +1.58, +1.59, +1.59 and +1.63 eV from it. No larger cell was searched, and no other phase unless this film or a like one fell into it. Its cations were cut only as they can be in the face's smallest cell. Every atom was free, with no symmetry. The other functionals' values are single points on that structure and on its crystal's. By our own marks, a film keeps its phase if at most a twentieth of its middle layers' bonds break, as few are new, and as vectors they lie within 0.35 Å of the crystal's on average. A bond that moves by over 1.2 Å counts as broken.", "known_errors": ["We have no measured energy for this sort of ending.", "The crystals' ionisation energies in HSE06, one-shot or self-consistent, against 9 from photoemission on oxides and GaN: 7% off on average (our mark is 10%), and 3 are too large in size; the changes between them are 71% off (mark 50%), and 24 of 27 go the right way. This missed our marks.", "A search with twice the effort, from another seed, found a lower form, by over 0.02 J/m², in 3 of 34 films with an ending or moved ions that keep their phase. The largest gain was 0.09 J/m², or 8% of their mean surface energy.", "The records give the forms so found, but a film with no such start may have missed as much.", "With hydrogen on the faces, the levels depend on which of several nearly tied arrangements is lowest. In 33 of our first 94 watered films with several forms, those within 0.1 eV of each other differed by over 0.5 eV in the vacuum's step, and by up to 1.9 eV, or 30% of an ionisation energy.", "In PBEsol, Quantum ESPRESSO's energies for each area differ from VASP's by 1.1% on average, in 82 of our bare films.", "On average over the 11 of our bare Ga2O3 films that had both, one-shot HSE06 differs from self-consistent HSE06 by 0.3% in the energy for each area, +0.09 eV (+1.2%) in the ionisation energy and +0.02 eV (+0.5%) in the gap."], "doubts": ["Some of these results are doubtful; see the notes after them."], "thickness_at_the_crystal's_density_nm": 1.78, "r²SCAN+rVV10_phase": "Of the 52 bonds that its middle has as cut, it has broken 0, and it has made 0 new. As vectors they lie 0.02 Å from the crystal's. The coordination there is 4.9. So it keeps its phase.", "energies": {"about": "The film's energy over that of its crystal and the gases, for the area of its two faces, so it's their mean. The cell takes up 8 HF, as free molecules at 0 K.", "surface_energy_J_per_m2": {"r²SCAN+rVV10": -1.136, "r²SCAN": -1.188, "PBEsol": -1.065, "LDA": -1.405, "one-shot HSE06": -0.993}, "the_compound's_usual_phase": "β (C2/m)", "the_film's_energy_over_that_phase's_crystal_and_the_gases_meV_per_cation": {"r²SCAN+rVV10": -209.0, "r²SCAN": -218.6, "PBEsol": -195.9, "LDA": -258.4, "one-shot HSE06": -182.7}, "coverage": "11.31 × (HF taken up) per nm²", "energy_of_the_change_from_the_bare_film_eV": {"for": "each (HF taken up)", "r²SCAN+rVV10": -1.117, "r²SCAN": -1.027, "PBEsol": -0.913, "LDA": -1.202, "one-shot HSE06": -0.845, "methods_agree_on_the_sign": "yes"}}, "r²SCAN+rVV10_stress": {"about": "The film's stress beyond its crystal's, as the mean of its two faces. It's positive where a face would shrink, and x is along the cell's first axis.", "surface_stress_N_per_m": {"xx": 1.76, "yy": 0.45, "xy": 0.09}}, "levels_eV": {"the_top's_vacuum_over_the_bottom's": {"r²SCAN+rVV10": -0.54, "r²SCAN": -0.54, "PBEsol": -0.54, "LDA": -0.53}, "about_the_edges": "Against the vacuum beside each face. The film's own edges are its last filled and first empty levels, wherever in the film they lie. The crystal's edges are those of the bulk, placed by the mean potential at the middle layers' cations, so they leave out surface states and confinement.", "the_film's_own_edges": {"r²SCAN+rVV10": {"top": {"ionisation_energy": 8.3, "electron_affinity": 5.09}, "bottom": {"ionisation_energy": 8.84, "electron_affinity": 5.63}, "gap": 3.21}, "one-shot HSE06": {"top": {"ionisation_energy": 9.16, "electron_affinity": 4.77}, "bottom": {"ionisation_energy": 9.7, "electron_affinity": 5.31}, "gap": 4.39}}, "the_crystal's_edges": {"r²SCAN+rVV10": {"top": {"ionisation_energy": 8.26, "electron_affinity": 5.32}, "bottom": {"ionisation_energy": 8.8, "electron_affinity": 5.86}, "gap": 2.94}, "one-shot HSE06": {"top": {"ionisation_energy": 9.11, "electron_affinity": 4.99}, "bottom": {"ionisation_energy": 9.65, "electron_affinity": 5.53}, "gap": 4.12}}, "change_in_the_crystal's_ionisation_energy_from_the_bare_film_as_the_faces'_mean": {"r²SCAN+rVV10": 1.2, "one-shot HSE06": 1.2, "methods_agree_on_the_sign": "yes"}}, "r²SCAN+rVV10_structure": {"about": "Coordinations are Hoppe's effective ones, with their weighted bond lengths. An anion's charge is Bader's, with its hydrogens'. A face's anions are those down to 1.2 Å under its outer layer of cations.", "space_group_within_0.05_A": "P1", "its_cut_leaves_two_like_faces": true, "the_crystal": {"coordination": 4.9, "bond_A": 1.931, "bader_charge_e": 1.95, "anions": ["8 O on 3 cations at 1.89 Å, -1.30 e", "4 O on 4 cations at 2.01 Å, -1.31 e"]}, "layers_of_cations_from_the_top": {"coordination": [5.3, 4.9, 4.9, 4.9, 4.9, 5.3], "bond_A": [1.934, 1.931, 1.93, 1.93, 1.931, 1.939], "bader_charge_e": [2.03, 1.96, 1.95, 1.95, 1.96, 2.02]}, "spacings_between_them_A": [3.197, 2.974, 2.976, 2.972, 3.213], "their_changes_from_the_crystal's_percent": [7.5, 0.1, 0.0, 0.0, 8.0], "each_face's_anions_and_any_foreign_ones_inside": {"top": ["1 F on 1 cation at 1.79 Å, -0.75 e", "3 F on 2 cations at 1.94 Å, -0.76 e", "1 O on 3 cations at 1.89 Å, -1.29 e", "2 O on 4 cations at 2.01 Å, -1.31 e", "2 OH on 2 cations at 1.92 Å, -0.64 e", "1 OH2 on 0 cations, +0.06 e"], "bottom": ["1 F on 1 cation at 1.82 Å, -0.73 e", "2 F on 2 cations at 1.94 Å, -0.76 e", "1 FH on 0 cations, -0.02 e", "1 O on 3 cations at 1.90 Å, -1.29 e", "2 O on 4 cations at 2.02 Å, -1.32 e", "3 OH on 2 cations at 1.94 Å, -0.63 e"]}, "cell_A": [[6.084, 0.0, 0.0], [0.0, 5.813, 0.0], [0.0, 0.0, 36.1]], "fractional_positions": {"H": "0.3137 0.4081 0.8056; 0.3396 0.1459 0.7963; 0.4669 0.3951 0.7585; 0.2582 0.3575 0.6970; 0.9997 0.8669 0.2932; 0.2099 0.8587 0.2294; 0.7895 0.8587 0.2294; 0.9980 0.1740 0.1944", "O": "0.4136 0.2929 0.7959; 0.4770 0.4975 0.7352; 0.7506 0.2201 0.6867; 0.2497 0.7855 0.6847; 0.7479 0.7749 0.6821; 0.2504 0.2253 0.6808; 0.9981 0.9724 0.6312; 0.5012 0.9721 0.6309; 0.5022 0.5217 0.6295; 0.9973 0.5223 0.6292; 0.7498 0.2399 0.5756; 0.2495 0.2394 0.5756; 0.2499 0.7517 0.5745; 0.7496 0.7539 0.5733; 0.4993 0.4706 0.5202; 0.0002 0.4708 0.5201; 0.0004 0.0205 0.5179; 0.4991 0.0204 0.5178; 0.7502 0.2222 0.4670; 0.2493 0.2220 0.4669; 0.2494 0.7716 0.4646; 0.7503 0.7718 0.4646; 0.4999 0.4895 0.4113; 0.9997 0.4902 0.4103; 0.9999 0.0038 0.4093; 0.4999 0.0024 0.4092; 0.2509 0.7209 0.3556; 0.7489 0.7209 0.3556; 0.2527 0.2709 0.3539; 0.7469 0.2709 0.3539; 0.9998 0.0155 0.3051; 0.4997 0.4694 0.3023; 0.9998 0.4544 0.3000; 0.4997 0.0157 0.2982; 0.7629 0.7325 0.2467; 0.2366 0.7323 0.2467", "F": "0.2396 0.7263 0.7892; 0.0255 0.9703 0.7375; 0.4782 0.9732 0.7375; 0.0020 0.5088 0.7340; 0.7675 0.2628 0.2485; 0.2316 0.2626 0.2484; 0.9977 0.0070 0.1969; 0.9989 0.4337 0.1956", "Ga": "0.2530 0.7342 0.7396; 0.7357 0.5034 0.7083; 0.9998 0.0173 0.6854; 0.5006 0.0168 0.6849; 0.2496 0.7233 0.6292; 0.7499 0.7319 0.6265; 0.0001 0.2471 0.6042; 0.4992 0.2474 0.6041; 0.0019 0.7465 0.5452; 0.4976 0.7467 0.5451; 0.7498 0.2630 0.5221; 0.2497 0.2623 0.5220; 0.9999 0.9803 0.4628; 0.4998 0.9796 0.4627; 0.7515 0.4959 0.4396; 0.2482 0.4959 0.4395; 0.2493 0.9955 0.3808; 0.7505 0.9955 0.3808; 0.4999 0.5143 0.3580; 0.9999 0.5178 0.3557; 0.7478 0.2220 0.3003; 0.2518 0.2221 0.3002; 0.4998 0.7360 0.2742; 0.9996 0.5021 0.2447"}}, "notes_on_the_results": {"doubts": ["The bare film that its change counts from lies on another cut of the crystal, so that change includes rearranging the film from one cut to the other.", "Some of its molecules are on no cation, and can turn at little cost, so its levels and the vacuum's step are those of just one of many nearly tied arrangements."]}, "run_times": ["a search of the faces with the learned potential PET-MAD, 6 runs (30 to 76 atoms): 122 to 670 s each on 16 vCPUs (AMD EPYC, Intel Xeon).", "relaxations with the learned potential PET-MAD, 3 runs (30 to 76 atoms): 33 to 46 s each on 8 vCPUs (AMD EPYC, Intel Xeon).", "a film's PBEsol single point in Quantum ESPRESSO (30 atoms): 456 s on 16 vCPUs (AMD EPYC).", "a crystal's PBEsol single point in Quantum ESPRESSO (10 atoms): 83 s on 8 vCPUs (AMD EPYC)."]}